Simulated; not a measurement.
{"title": "H₂(g) + Cl* → H* + HCl(g), at a surface Sn atom next to Ge on Cl-covered Ge(001)-2×1", "sort": "exchange with a surface group", "process": "epitaxy on Ge from the vapour, or its doping, pretreatment or contamination", "equation": "H₂(g) + Cl* → H* + HCl(g)", "surface": "Cl-covered Ge(001)-2×1: rows of dimers, eight to a cell. Each dangling bond bears Cl. The site is the two atoms of one dimer (Sn and Ge), which each bear Cl. The step takes place at the first of those two atoms. In the equation, * marks a group on the surface.", "molecules": ["hydrogen"], "series": [{"series": "exchange with a surface group, as the site's atoms change (reaction: H₂(g) + Cl* → H* + HCl(g); crystal: Ge; face: (001)-2×1; cover of the other sites: Cl)", "what_changes": "the site's atoms", "here": "at a surface Sn atom next to Ge"}, {"series": "exchange with a surface group, as the reaction changes (crystal: Ge; face: (001)-2×1; cover of the other sites: Cl; at a surface Sn atom next to Ge)", "what_changes": "the reaction", "here": "H₂(g) + Cl* → H* + HCl(g)"}], "method": {"slab": "The slab has 7 atomic layers, and was built at the bulk's r²SCAN+rVV10 lattice constants. Its lowest two layers are held, as is the underside's ending of H. The top's reconstruction and cover were chosen, and weren't tested against others. For this record DFT relaxed all but the 64 held atoms of the slab's 160 (SnGe₁₁₁H₃₂Cl₁₆), in a periodic cell of 16.00 by 16.00 Å at 90° (2.56 nm²) that is 30 Å high.", "dft": "Plane-wave PAW DFT in our DFT code, with a cutoff of 510 eV (around which the plane waves fade out), the single k-point (0.25, 0.25), Gaussian smearing of 0.02 eV and a dipole correction. Each gas is one molecule in a box, at the same cutoff. Structures were converged on r²SCAN+rVV10's own forces, to 0.03 eV/Å unless a doubt says otherwise, by our optimiser, in which a learned potential only chooses the next point. Each energy is then a single point with a search for lower electronic states, magnetic ones included. The values in HSE06-D3(BJ), rev-vdW-DF2, RPBE and ωB97M-V are such single points on r²SCAN+rVV10's structures, and not those methods' own minima or saddles. RPBE has no dispersion term, so can put a state that dispersion binds, as it does a large adsorbed molecule, far too high.", "search": "Paths were searched with the potential PET-MAD (PET-MAD-S 1.6, learned from r²SCAN without spin), with D3(BJ) added. From 1 choice of reacting atoms it relaxed 110 poses with the bonds half made, tried to climb from 16 of them to saddles, and drove the bonds from 10 other starts, and found 26 paths, repeats included. 4 of the lowest paths were then tried in DFT. The record gives one that runs downhill from the gas if there is one, and otherwise the lowest, preferring those without side reactions. Each saddle has a negative curvature in DFT, and was followed down on both sides. A lower path, or another reaction altogether, may exist. Any barrier between the gas and the path's start wasn't searched for in DFT.", "clusters": "A value “on a cluster” is the slab's in ωB97M-V, plus the named method's less ωB97M-V's on H11ClGe3Sn, which is cut from each structure around the reacting atoms, with H on its 9 cut bonds. A gas is its own cluster. Those runs are our DFT code's, all-electron and scalar-relativistic, with the functionals in x2c-TZVPPall with added diffuse functions, and with no counterpoise correction. CCSD(T) is on restricted Hartree–Fock orbitals, with a frozen core and frozen natural orbitals, in x2c-TZVPPall, and MP2 adds the step to x2c-QZVPPall with diffuse functions, without extrapolating. Whatever the cluster leaves out, such as most of a molecule's binding by dispersion, stays the hybrid's. As a test of the cut, the change from r²SCAN+rVV10 to ωB97M-V in the barrier differs by 0.06 eV between cluster and slab, or 3% of that value.", "zero_point_terms": "They are harmonic, from the vibrations of 7 atoms at and around the reacting bonds, with all the others held. Each is for r²SCAN+rVV10's own states, and needn't suit a method whose value is between others.", "warnings": "The optimiser's points go through the program's interface for dynamics, which can warn of a trajectory's energy whenever the search jumps to an unrelated structure. A real change of electronic state at a given structure shows against its single point, and is then listed as a doubt."}, "known_errors": ["This sort of step hasn't been checked against measurements. Where 17 of our saddles' energies from the gas were set against experiments, mostly for small molecules on silicon and metals, r²SCAN+rVV10 was off by 0.38 eV on average (70% of their mean size), and too low in 16. On the same structures the error was 0.30 eV (55%) in rev-vdW-DF2, 0.28 eV (51%) in RPBE.", "In 94 random steps of this kind, a second search with two to four times the tries found a path more than 0.1 eV lower, or one with no barrier, in 6, where barriers averaged 1.0 eV. Six slower ones hadn't ended, and neither search can find a mechanism that wasn't among its routes.", "On our structures, mostly of non-metals, VASP's single points repeated 133 of r²SCAN+rVV10's barriers to 0.008 eV on average (1% of their mean size), and 159 reaction energies to 0.012 eV (1%). A finer k-mesh moved such values by under 0.01 eV on average (under 1%), and by 0.17 eV at most.", "Energies are electronic ones, extrapolated to no smearing, with no zero-point, thermal or entropy terms and no spin–orbit coupling. They hold for this slab and coverage, and the slab's size wasn't varied for this case."], "reacting_bonds": {"site_and_mechanism": "the two bonds swap partners", "bonds_to_form": ["H161–Sn11", "H162–Cl159"], "bonds_to_break": ["H161–H162", "Sn11–Cl159"]}, "outcome": "One saddle was found on the path.", "values": [{"quantity": "barrier", "definition": "The energy of the saddle less that of the adsorbed complex. The path itself starts 0.16 eV above the latter, and no barrier between those two was calculated.", "eV": {"r²SCAN+rVV10": 1.62, "CCSD(T) on a cluster": 1.98, "HSE06-D3(BJ)": 1.71, "rev-vdW-DF2": 1.57, "RPBE": 1.68, "ωB97M-V": 1.94}, "agreement": "The slab's 4 methods with dispersion span 0.37 eV, or 23% of r²SCAN+rVV10's value.", "zero_point_term_to_add_eV": {"r²SCAN+rVV10": 0.0}}, {"quantity": "saddle's energy from the gas", "definition": "The energy of the saddle less that of the reactants apart. It's negative where the saddle lies below the gas's level.", "eV": {"r²SCAN+rVV10": 1.59, "CCSD(T) on a cluster": 1.93, "HSE06-D3(BJ)": 1.65, "rev-vdW-DF2": 1.54, "RPBE": 1.72, "ωB97M-V": 1.88}, "agreement": "The slab's 4 methods with dispersion agree on the sign, and span 0.34 eV, or 21% of r²SCAN+rVV10's value. RPBE, without dispersion, has the same sign as r²SCAN+rVV10.", "zero_point_term_to_add_eV": {"r²SCAN+rVV10": 0.04}}, {"quantity": "reverse barrier", "definition": "The energy of the saddle less that of the path's end.", "eV": {"r²SCAN+rVV10": 1.07, "CCSD(T) on a cluster": 1.5, "HSE06-D3(BJ)": 1.2, "rev-vdW-DF2": 1.01, "RPBE": 1.07, "ωB97M-V": 1.48}, "agreement": "The slab's 4 methods with dispersion span 0.47 eV, or 44% of r²SCAN+rVV10's value.", "zero_point_term_to_add_eV": {"r²SCAN+rVV10": -0.05}}, {"quantity": "largest rise", "definition": "Each method's own largest rise from one state to a later one, between the reactants and the products, among the states that it calculated. In r²SCAN+rVV10 it's from the adsorbed complex to the saddle.", "eV": {"r²SCAN+rVV10": 1.62, "CCSD(T) on a cluster": 1.98, "HSE06-D3(BJ)": 1.71, "rev-vdW-DF2": 1.57, "RPBE": 1.72, "ωB97M-V": 1.94}, "agreement": "The slab's 4 methods with dispersion span 0.37 eV, or 23% of r²SCAN+rVV10's value.", "zero_point_term_to_add_eV": {"r²SCAN+rVV10": 0.0}}, {"quantity": "adsorption energy", "definition": "The energy of the adsorbed complex less that of the reactants apart. It's negative where the gas binds, before it reacts. Only places near the reacting sites were searched.", "eV": {"r²SCAN+rVV10": -0.03, "CCSD(T) on a cluster": -0.05, "HSE06-D3(BJ)": -0.06, "rev-vdW-DF2": -0.03, "RPBE": 0.03, "ωB97M-V": -0.05}, "agreement": "The slab's 4 methods with dispersion agree on the sign, and span 0.03 eV.", "zero_point_term_to_add_eV": {"r²SCAN+rVV10": 0.04}}, {"quantity": "reaction energy", "definition": "The energy of the products apart less that of the reactants apart. It's negative where the step releases energy. The surface after was relaxed from this path's end, and may not be in its lowest form.", "eV": {"r²SCAN+rVV10": 0.73, "CCSD(T) on a cluster": 0.61, "HSE06-D3(BJ)": 0.67, "rev-vdW-DF2": 0.72, "RPBE": 0.53, "ωB97M-V": 0.6}, "agreement": "The slab's 4 methods with dispersion agree on the sign, and span 0.13 eV, or 18% of r²SCAN+rVV10's value. RPBE, without dispersion, has the same sign as r²SCAN+rVV10.", "zero_point_term_to_add_eV": {"r²SCAN+rVV10": 0.05}}, {"quantity": "reaction energy before anything leaves", "definition": "The energy of the path's end less that of the reactants apart.", "eV": {"r²SCAN+rVV10": 0.53, "CCSD(T) on a cluster": 0.43, "HSE06-D3(BJ)": 0.45, "rev-vdW-DF2": 0.54, "RPBE": 0.65, "ωB97M-V": 0.4}, "agreement": "The slab's 4 methods with dispersion agree on the sign, and span 0.14 eV, or 26% of r²SCAN+rVV10's value. RPBE, without dispersion, has the same sign as r²SCAN+rVV10.", "zero_point_term_to_add_eV": {"r²SCAN+rVV10": 0.09}}, {"quantity": "desorption energy of what leaves", "definition": "The energy of the products apart less that of the path's end. It includes the surface's relaxation afterwards, and no barrier to it was searched for.", "eV": {"r²SCAN+rVV10": 0.2, "CCSD(T) on a cluster": 0.18, "HSE06-D3(BJ)": 0.22, "rev-vdW-DF2": 0.18, "RPBE": -0.12, "ωB97M-V": 0.2}, "agreement": "The slab's 4 methods with dispersion agree on the sign, and span 0.04 eV, or 20% of r²SCAN+rVV10's value. RPBE, without dispersion, has the opposite sign to r²SCAN+rVV10.", "zero_point_term_to_add_eV": {"r²SCAN+rVV10": -0.04}}], "rate_constants": {"about": "log₁₀ of rates in s⁻¹ over one saddle at one site, by harmonic transition-state theory. Each takes its method's energies, and r²SCAN+rVV10's quantum vibrations of the atoms that the zero-point terms cover, with those under 50 cm⁻¹ raised to that. The spread is that of the methods with dispersion. It isn't the whole error, since tunnelling, other paths, anharmonic motion and the other atoms' entropy are left out. None is given where a barrier is too low for the theory, or from a molecule that the method binds by under 3kT. They haven't been checked against measurements, and aren't rates of growth or etching.", "tables": [{"of": "From the gas over the saddle. It's for a free site and an ideal gas at 1 Torr, and holds while adsorbed molecules mostly desorb again. None is given where they would mostly fill the site.", "rates": [{"celsius": 300, "log10_per_second": {"r²SCAN+rVV10": -10.0, "CCSD(T) on a cluster": -12.9, "HSE06-D3(BJ)": -10.4, "rev-vdW-DF2": -9.5, "RPBE": -11.1, "ωB97M-V": -12.5}, "spread_in_decades": 3.4}, {"celsius": 400, "log10_per_second": {"r²SCAN+rVV10": -7.9, "CCSD(T) on a cluster": -10.4, "HSE06-D3(BJ)": -8.3, "rev-vdW-DF2": -7.5, "RPBE": -8.8, "ωB97M-V": -10.0}, "spread_in_decades": 2.9}, {"celsius": 500, "log10_per_second": {"r²SCAN+rVV10": -6.3, "CCSD(T) on a cluster": -8.5, "HSE06-D3(BJ)": -6.7, "rev-vdW-DF2": -6.0, "RPBE": -7.2, "ωB97M-V": -8.2}, "spread_in_decades": 2.5}]}, {"of": "Backwards from the path's end over the saddle. The molecule can desorb instead, so this doesn't rank gases by how readily they react.", "rates": [{"celsius": 300, "log10_per_second": {"r²SCAN+rVV10": 3.1, "CCSD(T) on a cluster": null, "HSE06-D3(BJ)": 1.9, "rev-vdW-DF2": null, "RPBE": null, "ωB97M-V": -0.6}}, {"celsius": 400, "log10_per_second": {"r²SCAN+rVV10": null, "CCSD(T) on a cluster": null, "HSE06-D3(BJ)": 3.4, "rev-vdW-DF2": null, "RPBE": null, "ωB97M-V": null}}]}]}, "states": {"about": "All of these are r²SCAN+rVV10's, unless a key names another method. An atom's number is its place in the cell, and a bonded neighbour is any atom within about 1.3 times the sum of the covalent radii, which at a saddle can be a mere contact. Energies count from the surface before the step, with any arriving gas far away. An imaginary wavenumber is from DFT's curvature along a direction that the optimiser's model gave, so its size is a lower limit. Stiff vibrations are the harmonic ones above 1300 cm⁻¹, of the atoms around the reacting bonds alone. Bader's charges are left out where their basins were doubtful, and on a slab with covalent bonds between like atoms, where their signs can mislead. Löwdin's are on another scale, and are too positive by the electrons that their orbitals miss, as their mean shows. A slab's gap and edges are those of the whole thin slab at its k-points, surface states and underside included, so they aren't the material's own. Those points omit Γ, so they can overstate even the slab's gap, and serve only to compare states. Where a molecule has no bound empty level, its LUMO is a state of its box. The dipole is the whole cell's, and is positive where its positive end is on top.", "in_order": [{"state": "the surface before the step", "is": "a minimum", "lengths_Å": {"Sn11–Cl159": 2.33}, "bonded_neighbours_Å": {"Sn11": "Cl159 2.33, Ge23 2.62, Ge27 2.62, Ge12 2.69", "Cl159": "Sn11 2.33"}, "loewdin_charges_e": {"Sn11": 0.58, "Cl159": -0.26, "mean of all atoms": 0.03}, "gap_eV": {"r²SCAN+rVV10": 1.75, "HSE06-D3(BJ)": 2.15}, "band_edges_from_the_vacuum_eV": {"r²SCAN+rVV10": {"highest_filled": -6.61, "lowest_empty": -4.86}, "HSE06-D3(BJ)": {"highest_filled": -6.87, "lowest_empty": -4.72}}, "dipole_e_Å": -2.07}, {"state": "the arriving gas", "is": "a molecule of H₂", "lengths_Å": {"H161–H162": 0.74}, "stiff_vibrations_per_cm": [4431], "bonded_neighbours_Å": {"H161": "H162 0.74", "H162": "H161 0.74"}, "loewdin_charges_e": {"H161": 0.04, "H162": 0.04, "mean of all atoms": 0.04}, "homo_lumo_gap_eV": {"r²SCAN+rVV10": 10.91, "HSE06-D3(BJ)": 11.48}}, {"state": "the adsorbed complex", "is": "a minimum off the path, the lowest that was found with the gas whole, which may lie at another site", "energy_eV": -0.03, "lengths_Å": {"H161–H162": 0.74, "H161–Cl160": 3.38, "H161–Cl159": 3.45}, "stiff_vibrations_per_cm": [4411], "bonded_neighbours_Å": {"Cl159": "Sn11 2.33", "Cl160": "Ge12 2.15", "H161": "H162 0.74", "H162": "H161 0.74"}, "loewdin_charges_e": {"Cl159": -0.26, "Cl160": -0.19, "H161": 0.03, "H162": 0.04, "mean of all atoms": 0.03}, "gap_eV": {"r²SCAN+rVV10": 1.75, "HSE06-D3(BJ)": 2.15}, "dipole_e_Å": -2.07}, {"state": "the path's start", "is": "a minimum", "energy_eV": 0.13, "lengths_Å": {"H161–Sn11": 2.8, "H162–Cl159": 2.79, "H161–H162": 0.75, "Sn11–Cl159": 2.33}}, {"state": "the saddle", "is": "a saddle", "energy_eV": 1.59, "lengths_Å": {"H161–Sn11": 1.93, "H162–Cl159": 1.58, "H161–H162": 1.01, "Sn11–Cl159": 2.75}, "angles_deg": {"H162–H161–Sn11": 90, "Cl159–Sn11–H161": 63, "H161–H162–Cl159": 155, "Sn11–Cl159–H162": 52}, "imaginary_wavenumber_per_cm": 1055, "stiff_vibrations_per_cm": [1414, 1578], "bonded_neighbours_Å": {"Sn11": "H161 1.93, H162 2.18, Ge27 2.62, Ge23 2.63, Ge12 2.73, Cl159 2.75", "Cl159": "H162 1.58, Sn11 2.75", "H161": "Sn11 1.93", "H162": "Cl159 1.58, Sn11 2.18"}, "loewdin_charges_e": {"Sn11": 0.56, "Cl159": -0.29, "H161": -0.09, "H162": 0.2, "mean of all atoms": 0.03}, "gap_eV": {"r²SCAN+rVV10": 1.63, "HSE06-D3(BJ)": 2.03}, "dipole_e_Å": -2.08}, {"state": "the path's end", "is": "a minimum", "energy_eV": 0.53, "lengths_Å": {"H161–Sn11": 1.7, "H162–Cl159": 1.29, "H161–H162": 3.25, "Sn11–Cl159": 3.88}, "stiff_vibrations_per_cm": [1934, 2806], "bonded_neighbours_Å": {"Sn11": "H161 1.70, Ge23 2.62, Ge27 2.62, Ge12 2.70", "Cl159": "H162 1.29", "H161": "Sn11 1.70", "H162": "Cl159 1.29"}, "loewdin_charges_e": {"Sn11": 0.39, "Cl159": -0.2, "H161": -0.01, "H162": 0.25, "mean of all atoms": 0.03}, "gap_eV": {"r²SCAN+rVV10": 1.74, "HSE06-D3(BJ)": 2.15}, "dipole_e_Å": -2.0}, {"state": "the surface after the step", "is": "a minimum", "lengths_Å": {"H161–Sn11": 1.71}, "stiff_vibrations_per_cm": [1916], "bonded_neighbours_Å": {"Sn11": "H161 1.71, Ge27 2.62, Ge23 2.62, Ge12 2.68", "H161": "Sn11 1.71"}, "loewdin_charges_e": {"Sn11": 0.39, "H161": -0.02, "mean of all atoms": 0.03}, "gap_eV": {"r²SCAN+rVV10": 1.75, "HSE06-D3(BJ)": 2.15}, "band_edges_from_the_vacuum_eV": {"r²SCAN+rVV10": {"highest_filled": -6.52, "lowest_empty": -4.77}, "HSE06-D3(BJ)": {"highest_filled": -6.78, "lowest_empty": -4.62}}, "dipole_e_Å": -1.93}, {"state": "the leaving gas", "is": "a molecule of HCl", "lengths_Å": {"H162–Cl159": 1.28}, "stiff_vibrations_per_cm": [2973], "bonded_neighbours_Å": {"Cl159": "H162 1.28", "H162": "Cl159 1.28"}, "loewdin_charges_e": {"Cl159": -0.19, "H162": 0.28, "mean of all atoms": 0.05}, "homo_lumo_gap_eV": {"r²SCAN+rVV10": 7.78, "HSE06-D3(BJ)": 8.29}}]}, "structures": {"about": "Positions in Å of the reacting groups and the atoms that hold them, with the vacuum along +z. The slab is periodic in its plane, so two bonded atoms may be printed a cell apart. The minima and saddles are r²SCAN+rVV10's.", "the path's start": "Sn11 8.81 8.00 15.55; Ge12 11.47 8.00 15.38; Ge23 8.08 5.95 14.09; Ge27 8.08 10.05 14.09; Cl159 8.16 8.00 17.79; H161 6.02 7.99 15.35; H162 5.95 8.00 16.10", "the saddle": "Sn11 8.66 8.00 15.60; Ge12 11.38 7.99 15.41; Ge23 8.07 5.94 14.06; Ge27 8.07 10.06 14.08; Cl159 8.99 8.28 18.31; H161 7.08 7.93 16.70; H162 7.64 8.07 17.52", "the path's end": "Sn11 8.68 7.98 15.66; Ge12 11.37 7.99 15.41; Ge23 8.08 5.98 14.08; Ge27 8.08 10.01 14.11; Cl159 9.86 9.53 19.02; H161 7.96 7.91 17.20; H162 9.22 10.57 18.60"}, "run_times": ["relaxations with the learned potential PET-MAD and D3(BJ) (160 atoms): 30 s on 8 vCPUs (AMD EPYC).", "search for the step's paths with the learned potential PET-MAD and D3(BJ) (162 atoms): 2,630 s on 16 vCPUs (AMD EPYC).", "r²SCAN+rVV10 relaxation in our DFT code, with the learned potential PET-MAD choosing the steps, 5 runs (160 to 162 atoms): 161 to 361 s each on 16 vCPUs (AMD EPYC, Intel Xeon).", "r²SCAN+rVV10 single point in our DFT code, with a search for lower electronic states, 8 runs (160 to 162 atoms): 314 to 647 s each on 16 vCPUs (AMD EPYC, Intel Xeon, Intel Xeon 6975P-C).", "r²SCAN+rVV10 relaxation of a molecule in our DFT code, with the learned potential PET-MAD choosing the steps, 2 runs (2 atoms): 15 to 39 s each on 8 vCPUs (AMD EPYC, Intel Xeon).", "r²SCAN+rVV10 single point of a molecule in our DFT code, with a search for lower electronic states, 2 runs (2 atoms): 18 to 49 s each on 8 vCPUs (AMD EPYC, Intel Xeon).", "r²SCAN+rVV10 search for saddles and their ends in our DFT code, with the learned potential PET-MAD choosing the steps (162 atoms): 3,139 s on 16 vCPUs (AMD EPYC).", "rev-vdW-DF2 single point of a molecule in our DFT code, with a search for lower electronic states, 2 runs (2 atoms): 9 to 16 s each on 8 vCPUs (AMD EPYC, Intel Xeon).", "RPBE single point of a molecule in our DFT code, with a search for lower electronic states, 2 runs (2 atoms): 6 to 9 s each on 8 vCPUs (AMD EPYC, Intel Xeon).", "HSE06-D3(BJ) single point of a molecule in our DFT code, with a search for lower electronic states, 2 runs (2 atoms): 9 to 17 s each on 8 vCPUs (AMD EPYC, Intel Xeon).", "ωB97M-V single point of a molecule in our DFT code, with a search for lower electronic states, 2 runs (2 atoms): 22 to 46 s each on 8 vCPUs (AMD EPYC, Intel Xeon).", "rev-vdW-DF2 single point in our DFT code, with a search for lower electronic states (160 atoms): 284 s on 16 vCPUs (AMD EPYC).", "RPBE single point in our DFT code, with a search for lower electronic states (160 atoms): 331 s on 16 vCPUs (Intel Xeon).", "HSE06-D3(BJ) single point in our DFT code, with a search for lower electronic states (160 atoms): 49 s on one H100.", "ωB97M-V single point in our DFT code, with a search for lower electronic states (160 atoms): 145 s on one H100.", "rev-vdW-DF2 single points on 4 structures in our DFT code, with a search for lower electronic states (162 atoms): 876 s on 16 vCPUs (AMD EPYC).", "RPBE single points on 4 structures in our DFT code, with a search for lower electronic states (162 atoms): 886 s on 16 vCPUs (AMD EPYC).", "HSE06-D3(BJ) single points on 4 structures in our DFT code, with a search for lower electronic states (162 atoms): 201 s on one H100.", "ωB97M-V single points on 4 structures in our DFT code, with a search for lower electronic states (162 atoms): 620 s on one H100.", "r²SCAN+rVV10 force constants by finite differences in our DFT code, 5 runs (160 to 162 atoms): 1,408 to 2,831 s each on 16 vCPUs (AMD EPYC, Intel Xeon).", "r²SCAN+rVV10 force constants by finite differences in our DFT code, 2 runs (2 atoms): 22 to 37 s each on 8 vCPUs (AMD EPYC, Intel Xeon).", "single points of a molecule or a capped cluster in HSE06-D3(BJ), ωB97M-V, r²SCAN+rVV10, in a triple-zeta basis, in our DFT code, 7 runs (2 to 16 atoms): 4 to 23 s each on 8 vCPUs (AMD EPYC).", "CCSD(T) of a molecule or a capped cluster in a triple-zeta basis, with MP2 in a quadruple-zeta one, in our DFT code, 5 runs (14 to 16 atoms): 56 to 138 s each on 16 vCPUs (AMD EPYC, Intel Xeon).", "CCSD(T) of a molecule or a capped cluster in a triple-zeta basis, with MP2 in a quadruple-zeta one, in our DFT code, 2 runs (2 atoms): 4 to 5 s each on 8 vCPUs (AMD EPYC)."]}